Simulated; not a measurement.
{"formula": "BaS3", "space_group": "P-42_1m", "property": "large polarons", "method": {"name": "r²SCAN+rVV10, by Fröhlich's model and Feynman's solution of it, from the band masses, the Born charges and the vibrations at Γ, with the response to a field in r²SCAN", "program": "dft", "known_error": "In our tests on six simple semiconductors and halides, the electrons' coupling lay within 20% of the value that follows from measurements in five (listed by Devreese, arXiv:cond-mat/0004497) and was half of it in CuCl (whose measured phonon we took from memory), and holes, edges of d or f bands and compounds of Pb, Bi or Po weren't tested."}, "notes": ["Masses are in electron masses, at the polar phonons' energy from each band edge, and α is the Fröhlich coupling. The model leaves out short-range forces, which can trap a carrier whatever its α.", "Here k is in the reciprocal vectors of the cell that is given.", "The remaining notes are on the crystal's structure and ground state.", "The gap in r²SCAN+rVV10 is typically 20 to 30% too narrow, by our tests."], "caution": "Some of these results are doubtful; see the notes after them.", "values": {"electron_frohlich_coupling": 1.8, "electron_polaron_binding_meV": 41, "electron_polaron_mass_m_e": 1.0, "hole_frohlich_coupling": 2.42, "hole_polaron_binding_meV": 56, "hole_polaron_mass_m_e": 2.3, "mean_longitudinal_polar_phonon_meV": 22}, "structure": {"cell": {"a": 6.874, "c": 4.16}, "sites": [["Ba", "2a", 0, 0, 0], ["S", "2c", 0, 0.5, 0.207], ["S", "4e", 0.1798, 0.6798, 0.4774]], "relaxed_in": "r²SCAN+rVV10", "starting_structure": "a calculated one from the Materials Project"}, "ground_state": {"method": "r²SCAN+rVV10", "program": "dft", "energy_above_hull_meV_per_atom": 0, "magnetic_order": "none"}, "notes_on_the_results": {"notes": ["ε∞ is 5.61 and ε₀ is 11.1, and 1/ε∞ − 1/ε₀, as a mean over directions, is 0.0885. The longitudinal polar modes that screen most lie between 15 and 30 meV.", "Electrons, at a point near k = (0, 0, 0.13): the conductivity mass is 0.73, and α uses ⟨√m⟩² = 0.66. Summed over the polar modes, α is 1.80, and with a mean phonon of 22 meV the length √(ħ/2mω) is 16.1 Å. The polaron is bound by 41.3 meV, and its mass is 1.0. At 0.20 Å⁻¹ from this edge the band is still within 0.02 eV of it, where even the heaviest fitted mass would put it 0.12 eV away. So the band is flatter along that way than the model takes it to be, or has another valley there, and these carriers' values are rough.", "Holes, at Γ: the conductivity mass is 1.4, and α uses ⟨√m⟩² = 1.2, over 2 bands. Summed over the polar modes, α is 2.42, and with a mean phonon of 22 meV the length √(ħ/2mω) is 11.9 Å. The polaron is bound by 55.9 meV, and its mass is 2.3. The bands' mixing, which is left out, would make the polaron heavier. By direction and band, the masses run from about 0.55 to 2.5 or more, so one mass stands for them only roughly.", "Each band within 0.12 eV of an edge is calculated out to 0.4 Å⁻¹ from it, and interpolated smoothly between the calculated directions. The conductivity mass is from the carriers' mean squared speed in those bands, by Boltzmann's weights. Their kT is set to two fifths of the phonons' energy, so that a parabolic band's current would be carried at that energy.", "For the coupling and the range of masses, a band is taken as a parabola in each direction, which understates α and the polaron's mass where it flattens further out. Where it doesn't reach the phonons' energy, the parabola is fitted where it comes nearest to that, and is rough. In the coupling, a split-off band counts by its Boltzmann factor at 300 K, or is left out if it's over 0.04 eV away and flat in some direction. A polaron's mass is the conductivity mass times the factor that Feynman's whole solution gives for the ellipsoid that best fits its band.", "The remaining notes are on the crystal's structure and ground state.", "Learned potentials relaxed some other structures of this formula and put them higher, and DFT didn't calculate them, so one may still be lower."]}, "run_times": {"this_property": ["r²SCAN+rVV10 finite-difference Γ-point phonons with their ground state (8 atoms, 72 k-points): 2.1 min on 16 vCPUs (AMD EPYC).", "r²SCAN DFPT permittivity and Born charges with their ground state (8 atoms, 72 k-points, 288-point k-mesh for the field's response in a reduced basis): 64 s on 4 vCPUs (AMD EPYC).", "r²SCAN+rVV10 single point with band energies, 3 runs (8 atoms, 48 k-points): from 10 s (bands at 49 k-points) to 38 s (bands at 169 k-points) on 4 vCPUs, summing to 60 s.", "Together these used 42 vCPU-minutes."]}}